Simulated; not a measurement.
{"step": "SiF* → F* + Si*", "face": "Rh(100)", "about": "Part of a network of reactions for the thermal atomic layer deposition of Rh on itself. The slab was cut from the crystal at rev-vdW-DF2's lattice (a = 3.811 Å), and is 7.6 Å thick, with its lowest 60% of atoms held. In rev-vdW-DF2 its surface energy is 14% above that of the lowest face that was tried, (111). In rev-vdW-DF2's tests of this slab with Cl, CO and an adatom, a finer k-mesh than the energies' moved an energy of adsorption by up to 0.01 eV (0.6%), a wider cell (where the site was the same) by 0.007 eV (0.4%), and more held layers by 0.02 eV (1.1%), where the percentages are of those energies' mean size.", "method": "Plane-wave PAW DFT in our DFT code. rev-vdW-DF2 made the structures and vibrations, from starts that learned potentials proposed, and r²SCAN+rVV10, optB88-vdW and RPBE are single points on those structures. optB88-vdW is close kin to rev-vdW-DF2, so their agreement shows little, and RPBE has no dispersion, so it binds large fragments too weakly. A star marks what is adsorbed. Each fragment is alone in its cell on a clean face, where a film that grows is crowded and rough. Energies are electronic, with no zero-point energy unless they say so. The slab is Rh80, with its lowest 48 atoms held, in a cell of 1.16 nm² by 22.5 Å, with a dipole correction. Its k-mesh is 2×2 shifted for structures and 3×3 for energies, which are extrapolated from a Gaussian smearing of 0.2 eV. Each energy had a search for lower electronic states. rev-vdW-DF2's also tested for a magnet, and the other methods have spin only where it found one. Wavenumbers are with the slab held still, so by the reduced mass the stretch of a bond to one of its atoms is too low, by up to about half where that atom is much the lighter. Reactants and products are each at their lowest found, and apart, from runs that aren't among those timed here. Atoms count as bonded within 1.22 times the sum of their covalent radii plus 0.1 Å, and hollows of different stacking aren't told apart.", "search": "The learned potential PET-MAD began 18 scans and 40 guesses with the bonds half made, and refined the lowest, which it also tried at 24 other places. Another learned potential climbed from 32 copies of the lowest tops. DFT tried 2 of the lowest paths, and a lower one may exist. Moves between sites and conformers are taken to be faster than the step. One calculator jumped between all these structures, which is the likely cause of any warning on its trajectory's energy.", "known_errors": ["Against 15 barriers of small molecules on Ru, Rh, Ir and NiAl, derived from measurements (three are those of functionals that match molecular beams, one of them RPBE), the mean absolute error was 0.41 eV (46% of the mean size) in rev-vdW-DF2, 0.50 (55%) in r²SCAN+rVV10, 0.35 (39%) in optB88-vdW and 0.16 (18%) in RPBE. On average rev-vdW-DF2 put the 7 from the gas 0.56 eV (77%) too low, the 5 splittings on the surface 0.29 eV (31%) too low and the 3 recombinations 0.28 eV (22%) too high. In rev-vdW-DF2, 29 differences between them of over 0.2 eV (0.87 on average) were 58% off, and 86% had the right sign. So rev-vdW-DF2 missed our pass mark (0.2 eV and 25%, with differences under 50% off and 85% right in sign). RPBE met it. Trends between faces are barely tested. No measured case had a halogen, a precursor or a large ligand, or was on Mo or a silicide.", "A random 162 steps were searched again on PET-MAD alone, about three times as hard and from another seed. In rev-vdW-DF2 its top was over 0.1 eV lower (about 14% of a typical barrier) in 24, and that much higher in 11. Only 10 of the lower ones were converged saddles that lead to the products, and those were at most 0.5 eV lower.", "As a test of the program alone, VASP made r²SCAN+rVV10 single points on the same structures for 1099 steps of smaller fragments without spin. Its barriers differed from our DFT code's by a mean 0.004 eV (0.6% of their mean size), and by at most 0.03."], "outcome": "The top is a saddle that was converged on DFT's forces, with a negative curvature along its mode. DFT relaxations from its two sides gave the structures before and after it. Those could stop at 0.05 eV/Å, so either may be a shelf and no true minimum.", "top_above_the_reactants_eV": {"rev-vdW-DF2": 2.11, "r²SCAN+rVV10": 2.25, "optB88-vdW": 2.09, "RPBE": 2.2, "range": "0.16 eV, 7% of their mean size (0.16 eV without RPBE)"}, "reaction_energy_eV": {"rev-vdW-DF2": 1.43, "r²SCAN+rVV10": 1.39, "optB88-vdW": 1.41, "RPBE": 1.59, "range": "0.20 eV, 14% of their mean size (0.04 eV without RPBE)", "signs": "agree"}, "rates": {"about": "By transition-state theory, at kT/h over the highest in free energy of the top and the two sides, with no tunnelling, diffusion or count of equivalent paths. Where two fragments meet, a constant is per site, and is to be multiplied by both coverages. The adsorbate's atoms vibrate harmonically on a rigid slab, with imaginary modes and those under 50 cm⁻¹ raised to that, which understates the entropy of what is loosely bound.", "°C": [200, 300, 400], "forward": {"rev-vdW-DF2_zero_point_change_to_the_top_eV": -0.04, "rev-vdW-DF2_prefactor_over_the_top_at_300_°C_per_s": "8.1e+12", "log10_rate_constant_per_s": {"rev-vdW-DF2": [-9.2, -5.3, -2.6], "r²SCAN+rVV10": [-10.7, -6.5, -3.6], "optB88-vdW": [-9.0, -5.1, -2.4], "RPBE": [-10.1, -6.1, -3.2], "range": [1.7, 1.4, 1.2], "range_without_RPBE": [1.7, 1.4, 1.2]}}, "backward": {"rev-vdW-DF2_zero_point_change_to_the_top_eV": -0.02, "rev-vdW-DF2_prefactor_over_the_top_at_300_°C_per_s": "9.2e+12", "log10_rate_constant_per_s": {"rev-vdW-DF2": [5.9, 7.1, 8.0], "r²SCAN+rVV10": [4.0, 5.6, 6.7], "optB88-vdW": [5.9, 7.1, 8.0], "RPBE": [6.6, 7.7, 8.5], "range": [2.6, 2.1, 1.8], "range_without_RPBE": [1.9, 1.5, 1.3]}}}, "in_rev-vdW-DF2": {"apart": {"SiF*": "Si to 4 Rh", "F*": "F to 2 Rh", "Si*": "Si to 4 Rh"}, "along_the_path": {"before": {"eV_against_the_top_on_the_structures_mesh": -2.06, "parting_F1–Si2_Å": 1.61, "bonded": "Si to 4 Rh"}, "top": {"eV_against_the_top_on_the_structures_mesh": 0.0, "parting_F1–Si2_Å": 2.56, "bonded": "F to 1 Rh; Si to 4 Rh"}, "after": {"eV_against_the_top_on_the_structures_mesh": -0.51, "parting_F1–Si2_Å": 3.47, "bonded": "F to 2 Rh; Si to 4 Rh"}}, "at_the_top": {"bonds_to_the_slab_Å": {"F1–Rh(s)": [2.02], "Si2–Rh(s)": [2.33, 2.34, 2.34, 2.39]}, "bader_charge_e": 0.25, "bader_charges_e": {"F1": -0.62, "Si2": 0.87}, "work_function_eV": {"clean": 5.37, "with_it": 5.63}, "d_band_centre_of_the_bonded_atoms_when_clean_eV": -1.69, "largest_move_of_a_slab_atom_Å": 0.13, "wavenumbers_cm-1": "140i 37 249 263 269 408", "structure_Å": "F1 0.00 0.00 2.09; Si2 -1.74 1.73 1.37; Rh(s) -0.30 0.29 0.11; Rh(s) -3.08 0.31 0.08; Rh(s) -3.10 3.09 0.06; Rh(s) -0.32 3.07 0.08"}}, "run_times": ["a search for a fragment's poses with the learned potential PET-MAD (82 atoms): 196 s on 16 vCPUs (Intel Xeon).", "a search for a step's saddles with the learned potential PET-MAD (82 atoms): 1,967 s on 16 vCPUs (Intel Xeon).", "rev-vdW-DF2 search for a saddle and its ends in our DFT code, with the learned potential PET-MAD choosing the steps (82 atoms): 1,695 s on 16 vCPUs (Intel Xeon).", "rev-vdW-DF2 relaxation of a slab in our DFT code (80 atoms): 67 s on 16 vCPUs (Intel Xeon).", "rev-vdW-DF2 single point on a slab in our DFT code, with a search for lower electronic states, 3 runs (80 to 82 atoms): 26 to 531 s each on 16 vCPUs (AMD EPYC).", "r²SCAN+rVV10 single point on a slab in our DFT code, with a search for lower electronic states, 2 runs (80 to 82 atoms): 309 to 409 s each on 16 vCPUs (Intel Xeon).", "optB88-vdW single point on a slab in our DFT code, with a search for lower electronic states, 2 runs (80 to 82 atoms): 49 to 98 s each on 16 vCPUs (AMD EPYC, Intel Xeon).", "RPBE single point on a slab in our DFT code, with a search for lower electronic states, 2 runs (80 to 82 atoms): 41 to 70 s each on 16 vCPUs (Intel Xeon).", "searches for saddles and their ends with a learned potential, and not DFT (82 atoms): 15 s on one shared H100.", "rev-vdW-DF2 force constants of an adsorbate by finite differences in our DFT code (82 atoms): 199 s on 16 vCPUs (AMD EPYC)."]}